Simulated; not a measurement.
{"material": "amorphous Hf₅₉Zr₄₁ oxynitride with 39% N", "nominal_atomic_percent": {"Hf": 22.07, "N": 24.41, "O": 38.18, "Zr": 15.33}, "how_its_cells_were_made": "The learned potential PET-MAD-S 1.6 cooled 6 melts of about 98 atoms (starting temperature 4300 to 4500 K) at 97 to 850 K/ps, with its pressure corrected to DFT's, to 45% of their starting temperature, and then to 300 K in a few ps. VASP, in r²SCAN+rVV10 without spin, then relaxed each glass's atoms and volume at 0 K. Springs kept the hot anions from pairing. So fast a quench leaves more disorder than a real glass has, and the composition may really crystallise or unmix.", "cell": "Number 2 of 6. One cell's values scatter about the glass's.", "atoms_in_the_cell": {"Hf": 22, "N": 24, "O": 38, "Zr": 15}, "structure": {"method": "A learned potential's quench, last relaxed in r²SCAN+rVV10 by our DFT code.", "cubic_cell_side_angstrom": 10.781, "positions_angstrom": {"Hf": [[4.6, 4.23, 9.44], [4.57, 6.02, 4.66], [5.6, 1.0, 0.34], [9.99, 1.47, 2.44], [4.63, 2.57, 6.25], [7.18, 0.25, 4.98], [4.91, 8.79, 10.3], [7.67, 9.0, 2.12], [1.09, 2.29, 8.48], [1.57, 5.27, 9.05], [1.77, 8.6, 9.85], [10.17, 7.37, 0.74], [8.14, 7.67, 9.09], [7.42, 7.49, 5.43], [6.66, 10.21, 8.12], [2.56, 2.11, 0.62], [4.52, 1.41, 3.2], [10.22, 5.3, 3.37], [1.73, 10.01, 1.85], [7.21, 5.01, 7.53], [10.28, 5.7, 6.5], [2.07, 3.57, 4.11]], "N": [[8.34, 3.96, 9.15], [8.22, 9.2, 4.22], [8.08, 0.68, 6.81], [3.42, 8.49, 8.62], [8.68, 9.59, 8.67], [5.03, 10.58, 9.4], [3.42, 5.29, 8.23], [2.68, 10.07, 6.33], [3.96, 5.32, 0.39], [6.22, 8.21, 8.86], [0.27, 10.37, 3.3], [3.67, 0.44, 1.5], [8.5, 6.72, 7.27], [3.94, 6.74, 2.8], [6.09, 2.05, 1.99], [9.25, 3.53, 3.17], [5.41, 10.38, 3.86], [1.65, 3.45, 10.05], [5.93, 3.17, 7.79], [5.97, 2.22, 4.74], [1.2, 6.78, 10.45], [3.11, 8.57, 0.79], [0.28, 4.35, 5.08], [5.95, 6.11, 6.26]], "O": [[0.36, 4.13, 7.79], [5.89, 4.93, 3.54], [8.59, 3.81, 6.47], [0.28, 9.46, 0.26], [9.05, 7.51, 2.45], [3.06, 2.94, 2.42], [0.93, 1.09, 1.29], [9.39, 2.17, 0.61], [8.93, 6.25, 4.71], [3.65, 4.25, 5.25], [8.7, 10.72, 1.71], [10.12, 1.15, 8.89], [2.86, 9.56, 3.67], [8.61, 1.34, 4.09], [5.7, 7.83, 4.22], [6.45, 9.17, 6.33], [10.3, 5.37, 1.34], [0.66, 2.05, 3.9], [8.56, 8.72, 0.25], [7.37, 0.91, 9.81], [4.37, 2.42, 10.38], [0.49, 7.15, 5.2], [0.81, 7.8, 2.34], [6.0, 5.64, 9.06], [0.1, 9.56, 5.75], [5.95, 9.88, 1.1], [0.82, 6.67, 7.69], [6.09, 7.6, 1.3], [2.94, 2.1, 7.53], [9.02, 6.29, 10.25], [3.11, 1.69, 4.78], [1.54, 5.1, 2.91], [2.07, 0.69, 9.57], [0.72, 9.32, 8.22], [0.3, 1.4, 6.42], [7.2, 4.52, 1.27], [3.56, 7.47, 5.96], [5.08, 0.42, 6.74]], "Zr": [[9.81, 2.73, 5.28], [5.52, 5.71, 1.62], [7.09, 3.24, 3.25], [9.93, 10.52, 7.34], [3.39, 0.11, 8.16], [9.28, 10.75, 10.48], [4.52, 8.82, 2.52], [10.29, 8.56, 3.93], [2.42, 6.35, 1.48], [1.6, 8.25, 6.62], [4.64, 6.9, 7.81], [7.81, 2.3, 8.3], [8.91, 4.2, 0.3], [4.49, 9.47, 5.46], [1.46, 0.31, 4.91]]}}, "density": {"method": "The volume that VASP's r²SCAN+rVV10 gave after the learned potential's quench.", "known_error": "It was 4% from the measured density (root mean square) in 45 oxide glasses and dense films.", "g_per_cm3": 8.27}, "thermal_conductivity": {"method": "Calculated by the harmonic theory of Allen and Feldman, in r²SCAN+rVV10 without spin, by our plane-wave PAW DFT code. That relaxed the cell's atoms again at its volume, to 0.003 eV/Å, and found its force constants by perturbation theory, at 500 eV and Γ. They were interpolated to 4×4×4 wavevectors, with the long-ranged forces of the Born charges. A mode's diffusivity sums its couplings to the others by the heat flux, and we gave that sum's delta function a Gaussian's standard deviation of 1.1 meV, which is four spacings of the lower half of the modes. The modes have Bose–Einstein statistics, and the structure is frozen at every temperature. Anharmonicity, the long free paths of sound waves, any electrons' heat and a film's interfaces are left out.", "known_error": "It usually reads low, and it failed its check on films. For about 55 bulk oxide glasses at room temperature, it gave a median 0.8 of the measured value, and 0.65 to 1.1 for eight in ten. About a quarter of those were measured as diffusivities, which we multiplied by our own heat capacities. For 19 oxide and nitride films the median was 0.8 too, but that range was 0.5 to 1.6, and it predicted the changes between one laboratory's films no better than assuming none. In–Zn and In–Ga–Zn oxides read 0.45 to 0.75, and no oxide of Hf or Zr could be checked. Other temperatures are nearly unchecked, and the cold values can be much lower still, as Si₃N₄'s was at 100 K.", "at_300_k_w_per_m_k": 0.894, "along_x_y_and_z_at_300_k_w_per_m_k": [0.871, 0.886, 0.925], "by_temperature_w_per_m_k": {"100 K": 0.431, "150 K": 0.601, "200 K": 0.731, "250 K": 0.826, "300 K": 0.894, "400 K": 0.98, "500 K": 1.03, "600 K": 1.06}}, "dielectric_response": {"method": "Perturbation theory in r²SCAN+rVV10 by our DFT code, on a shifted 2×2×2 mesh, with the ions' part from the harmonic modes at Γ. One soft mode can dominate that part in a cell.", "known_error": "These weren't themselves checked against measurements. In 356 oxide cells both constants were a median 2% above those of a method in VASP, whose static constant erred by about 25% against measured oxides. That one was 1.6 to 1.8 times too high for five of nine films with much La or Zr, and only 0.4 to 0.6 of the four highest measured constants, those of Nb₂O₅, SrTa₂O₆, LaLuO₃ and a bismuth borate.", "electronic_dielectric_constant": 5.95, "static_dielectric_constant": 27.3, "mean_born_charges_e": {"Hf": 5.0, "N": -3.38, "O": -2.73, "Zr": 4.99}}, "notes_on_the_results": {"remarks": ["2 of the 6 melts showed Bragg peaks at first, and ended amorphous only when cooled again, faster."]}, "run_times": ["r²SCAN+rVV10 relaxation, perturbation theory with a field and Allen–Feldman sums in our DFT code (99 atoms): 868 s on 16 vCPUs (AMD EPYC)."]}